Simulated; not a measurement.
{"formula": "CuNiCr2O8", "space_group": "C2/m", "property": "magnetic ground state among collinear orders", "method": {"name": "r²SCAN+U (U = 2.4 eV on Ni and 1 eV on Cr)", "program": "dft", "known_error": "On oxides and halides with a U in our tests, it told rightly whether a magnet has a net moment or is an antiferromagnet in 158 of 184, missed measured ordered moments by 0.3 μB on average, and gave an order to 10 of 11 that really have none."}, "notes": ["The moments are spins alone, and a site's is that within a sphere whose radius is about 0.4 of its atom's shortest bond.", "A label such as O2 counts that element's sites, in the structure's order.", "r²SCAN binds monovalent Cu in oxides too weakly against divalent Cu and the metal, by about 0.1 eV for each Cu atom in our test against measurement. So it makes Cu₂O unstable against CuO and Cu, though the real one is stable."], "caution": "Some of these results are doubtful; see the notes after them.", "values": {"magnetic_order": "antiferromagnetic", "kind_of_order_is_decided_in_this_method": false, "net_moment_μB_per_formula_unit": 0.0, "site_moments_μB": {"Cu": [0.65, -0.65], "Ni": [1.65, -1.65], "O2": [0.03, -0.03]}, "list_of_orders": [{"order": "the ground state's order (spins opposed in all of the Cu–Ni pairs at 3.15 Å and all of the Cu–Cu pairs at 4.90 Å)", "energy_meV_per_magnetic_atom": -20}, {"order": "Cu opposed to Ni (spins opposed in all of the Cu–Ni pairs at 3.15 Å and none of the Cu–Cu pairs at 4.90 Å)", "energy_meV_per_magnetic_atom": -19.8}, {"order": "spins opposed in all of the Cu–Ni pairs at 3.15 Å and half of the Cu–Cu pairs at 4.90 Å", "energy_meV_per_magnetic_atom": -19.6}, {"order": "parallel spins", "energy_meV_per_magnetic_atom": 0}]}, "structure": {"cell": {"a": 8.109, "b": 5.484, "c": 6.305, "beta": 92.02}, "sites": [["Cu", "2a", 0, 0, 0], ["Ni", "2c", 0, 0, 0.5], ["Cr", "4i", 0.354, 0, 0.2566], ["O", "4i", 0.2321, 0, 0.0448], ["O", "4i", 0.244, 0, 0.4637], ["O", "8j", 0.0282, 0.2486, 0.7424]], "relaxed_in": "r²SCAN+U (U = 2.4 eV on Ni and 1 eV on Cr)", "starting_structure": "a calculated one, made by putting other elements into a structure from the Materials Project or the Crystallography Open Database and relaxing it with the learned potential PET-OMat"}, "ground_state": {"method": "r²SCAN+U", "program": "dft", "energy_above_hull_meV_per_atom": 2}, "notes_on_the_results": {"notes": ["By their coarse meshes of k-points, the list's energies can be several meV off.", "The magnetic order is undecided, since the lowest states are too close to rank with confidence. One of them has a net moment of 1.0 μB per formula unit, and the values are for another. Spins are opposed in all of the Cu–Ni pairs at 3.15 Å. The spins form alternating (1 0 −1) layers, 2.5 Å apart.", "This is the lowest state found from 16 collinear starts. The list's distances and energies, per Cu or Ni atom, are from rougher runs with fewer k-points, on the structure relaxed from parallel spins. With the two compared states relaxed and with the full k-points, this state lies 21 meV per Cu or Ni atom below parallel spins. The gap depends on the order: in r²SCAN+U and on the same k-points, another state, with a net moment of 1.0 μB per formula unit, has a gap that is 0.10 eV narrower. The list leaves out further states, from −10.2 up.", "The crystal has moments on Cu, which has no U, and in our tests on such compounds the gap in r²SCAN+U was typically a third of HSE06's."]}}